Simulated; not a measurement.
{"formula": "MoSi2", "space_group": "P6_222", "property": "a dopant's or impurity's charge states, levels and formation energy", "of": {"defect": "H on Si's site"}, "series": ["Guests on Si's site in MoSi2 (P6_222)", "H on Si's site in different crystals"], "results": {"r²SCAN": {"method": {"name": "r²SCAN supercell at one k-point, searched from several starting structures in PBEsol, corrected for its size, and set against HSE06's band edges, with the energies of the states that are stable or nearly so from a larger supercell of 162 atoms at four k-points", "program": "VASP 6.6.1 for the supercells and the alignment of the band edges, and our DFT code for the host's permittivities, gap in HSE06 and competing phases, with our own scripts for the search, the relaxations and the size correction", "known_error": "As it's run here, 16 levels of single donors were 0.12 eV from measured ones on average, or 39% of their mean depth. It gave no value for 4 more, which may be the harder ones. For impurities of all sorts it missed our pass mark in Ge, since it lacked over a fifth of the levels and it often mistook the change from one guest to another: 29 levels were 24% of the gap off on average, and mostly too high. The tests of the method as it's run here weren't blind: the calculation, and our rules for which values count, were refined after results on those cases had been seen, though nothing was fitted to them. With earlier builds and no larger supercell, a blind test missed our pass mark on 20 donors, whose depths were 0.15 eV from measured ones on average (75% of the mean depth). Formation energies were checked only for 8 interstitial 3d metals in Si, and were 0.43 eV (16%) from measured ones on average, and mostly too low.", "formation_energies": "They are VASP's, all raised by 0.02 eV, which is our DFT code's difference from it on single points at a charge of −3, each with its own elements. That is because VASP's PAW files here are lighter."}, "values": {"host_band_gap_in_HSE06_eV": 0.54, "stable_charges": null, "transition_levels": [{"charges": "0/-1", "above_valence_band_eV": null, "below_conduction_band_eV": null}, {"charges": "-1/-2", "rests_on": "a hydrogen-like model with r²SCAN's band mass", "above_valence_band_eV": 0.01, "below_conduction_band_eV": 0.53, "kind": "shallow acceptor"}, {"charges": "-2/-3", "rests_on": "a hydrogen-like model with r²SCAN's band mass", "above_valence_band_eV": 0.02, "below_conduction_band_eV": 0.52, "kind": "shallow acceptor"}], "formation_energy_with_fermi_level_at_valence_band_top_eV": {"0": null, "-1": 1.53, "-2": 1.54, "-3": 1.56}, "formation_energy_with_fermi_level_in_mid_gap_eV": null, "growth_for_these_energies": {"favours_the_defect": "most", "chemical_potentials_from_elements_at_0_K_eV": {"H": -0.71, "Si": -0.49}, "in_equilibrium_with": ["H₂ gas at 1000 K and 1 bar", "solid Mo₅Si₃ from the Materials Project"]}}, "bader_charges": {"method": "Bader's partition of r²SCAN's density in our DFT code, on VASP's structures and spins, in units of e. They are usually much smaller than formal charges.", "doubt": "For this defect, or for many in silicon, our DFT code warned of the partition, or left some electrons in basins without a nucleus. So all these charges may be far off.", "by_the_cell's_charge": {"−3": {"guest": -0.31, "atom_that_it_replaces": -0.09, "nearest_neighbours": [{"element": "Mo", "count": 2, "mean_charge": 0.2, "in_the_perfect_crystal": 0.18}, {"element": "Si", "count": 1, "mean_charge": -0.05, "in_the_perfect_crystal": -0.09}]}}}, "second_code": {"method": "Our DFT code repeated the stable states in r²SCAN as single points on VASP's structures and spins, with its own PAW files and its own energies of the elements. It then searched each for a lower electronic state, with the spin free and the atoms held. The structures, the band edges, any change in a larger supercell and any hydrogen-like estimate are taken from the first calculation, so those aren't checked.", "search_by_charge": {"−3": "It found no state more than 0.05 eV lower."}}}, "HSE06": {"method": {"name": "HSE06 supercell at one k-point, with the atoms relaxed from where r²SCAN left them after a search in PBEsol, and corrected for its size, with r²SCAN's changes of energy in a larger supercell of 162 atoms at four k-points", "program": "Our DFT code, after the semilocal runs in VASP 6.6.1, with our own scripts for the search, the relaxations and the size correction", "known_error": "As it's run here, 19 levels of single donors were 0.10 eV from measured ones on average, or 32% of their mean depth. It gave no value for 1 more, which may be the harder ones. For impurities of all sorts it missed our pass mark in Ge, since it lacked over a fifth of the levels and it often mistook the change from one guest to another: 30 levels were 24% of the gap off on average, and mostly too high. The tests of the method as it's run here weren't blind: the calculation, and our rules for which values count, were refined after results on those cases had been seen, though nothing was fitted to them. With an earlier build of VASP, no larger supercell and the atoms held, a blind test missed our pass mark on 20 donors, whose depths were 0.13 eV from measured ones on average (59% of the mean depth)."}, "values": {"host_band_gap_eV": 0.54, "stable_charges": null, "transition_levels": [{"charges": "0/-1", "above_valence_band_eV": null, "below_conduction_band_eV": null}, {"charges": "-1/-2", "rests_on": "a hydrogen-like model with r²SCAN's band mass", "above_valence_band_eV": 0.0, "below_conduction_band_eV": 0.54, "kind": "shallow acceptor"}, {"charges": "-2/-3", "rests_on": "a hydrogen-like model with r²SCAN's band mass", "above_valence_band_eV": 0.02, "below_conduction_band_eV": 0.51, "kind": "shallow acceptor"}]}}, "DD-RSH-CAM": {"method": {"name": "DD-RSH-CAM supercell at one k-point, with the atoms relaxed from where r²SCAN left them after a search in PBEsol, and corrected for its size, with r²SCAN's changes of energy in a larger supercell of 162 atoms at four k-points", "program": "Our DFT code, after the semilocal runs in VASP 6.6.1, with our own scripts for the search, the relaxations and the size correction", "known_error": "As it's run here, 20 levels of single donors were 0.15 eV from measured ones on average, or 50% of their mean depth, and mostly too deep. For impurities of all sorts it missed our pass mark in Ge, since it lacked over a fifth of the levels and it often mistook the change from one guest to another: 30 levels were 23% of the gap off on average, and mostly too high. The tests of the method as it's run here weren't blind: the calculation, and our rules for which values count, were refined after results on those cases had been seen, though nothing was fitted to them. With an earlier build of VASP, no larger supercell and the atoms held, a blind test missed our pass mark on 17 donors, whose depths were 0.19 eV from measured ones on average (79% of the mean depth)."}, "values": {"host_band_gap_eV": 0.36, "stable_charges": null, "transition_levels": [{"charges": "0/-1", "above_valence_band_eV": null, "below_conduction_band_eV": null}, {"charges": "-1/-2", "rests_on": "a hydrogen-like model with r²SCAN's band mass", "above_valence_band_eV": 0.0, "below_conduction_band_eV": 0.36, "kind": "shallow acceptor"}, {"charges": "-2/-3", "rests_on": "a hydrogen-like model with r²SCAN's band mass", "above_valence_band_eV": 0.02, "below_conduction_band_eV": 0.34, "kind": "shallow acceptor"}]}}}, "agreement": "This defect has no settled list of stable charges in r²SCAN, HSE06 or DD-RSH-CAM, so the functionals aren't compared on those, or on whether it has donor or acceptor levels. Of the levels that can be compared, (−1/−2) differs most: r²SCAN, HSE06 and DD-RSH-CAM make it shallow by the same hydrogen-like model, and differ by 2% of the gap. Levels that aren't settled in r²SCAN, HSE06 and DD-RSH-CAM are left out of this comparison, and may differ more. These results aren't independent: the hybrids start from r²SCAN's structures and spins, or from each other's, and try no other charge, and r²SCAN takes HSE06's band edges.", "explaining_quantities": {"about": "These are for the first supercell, and the charges that came out stable, except those whose energy is only an estimate. Each functional relaxes from the last one's structure, and stops once it's predicted to gain under 8 meV more (16 in r²SCAN, after its first step), so distances may be a few hundredths of an Å off its own minimum, or still the last one's. One k-point can split bonds that should be equal, by as much as 6% for a soft centre in a narrow gap, and so a splitting of that size doesn't show a real distortion. A guest's move off its site may be false too. Orbitals are Kohn–Sham ones at the supercell's one k-point, which misses the band edges, and count from that functional's own valence-band top with no correction for the cell's charge, so they aren't transition levels. The nearest atoms needn't all be bonded.", "host_band_edges_on_r²SCAN's_structure_with_the_mean_potentials_aligned": {"r²SCAN": {"valence_band_top_eV": 0.0, "conduction_band_bottom_eV": 0.16}, "HSE06": {"valence_band_top_eV": -0.21, "conduction_band_bottom_eV": 0.32}}, "host_static_permittivity_in_r²SCAN_principal_values": [47.0, 55.0, 55.0], "r²SCAN": {"moments_and_shares": "within VASP's atomic spheres", "nearest_atoms_of_the_replaced_atom_Å": {"Si": [2.54, 2.56, 2.6, 2.66, 2.68, 3.14, 3.15], "Mo": [2.56, 2.57, 2.63, 2.64, 2.67]}, "by_charge": {"-3": {"is_settled": false, "nearest_atoms_Å": {"Mo": [1.86, 1.86, 3.2, 3.2], "Si": [2.16, 2.38, 2.48, 2.51, 3.01, 3.13, 3.19, 3.39]}, "guest_off_its_site_Å": 1.16, "largest_move_of_a_host_atom_Å": 0.19, "the_cell's_moment_μB": 0, "highest_filled_orbital": {"eV": -0.27, "percent_on_the_guest": 0}, "lowest_empty_orbital": {"eV": 0.6, "percent_on_the_guest": 0}}}}, "HSE06": {"moments_and_shares": "Hirshfeld's and Voronoi's, in our DFT code", "nearest_atoms_of_the_replaced_atom_Å": {"Si": [2.54, 2.56, 2.6, 2.66, 2.68, 3.14, 3.15], "Mo": [2.56, 2.57, 2.63, 2.64, 2.67]}, "by_charge": {"-3": {"is_settled": false, "nearest_atoms_Å": {"Mo": [1.88, 1.9, 3.16, 3.19], "Si": [2.19, 2.4, 2.45, 2.46, 3.06, 3.12, 3.14, 3.39]}, "guest_off_its_site_Å": 1.11, "largest_move_of_a_host_atom_Å": 0.2, "the_cell's_moment_μB": 0, "highest_filled_orbital": {"eV": -0.31, "percent_on_the_guest": 0}, "lowest_empty_orbital": {"eV": 0.97, "percent_on_the_guest": 0}}}}, "DD-RSH-CAM": {"moments_and_shares": "Hirshfeld's and Voronoi's, in our DFT code", "nearest_atoms_of_the_replaced_atom_Å": {"Si": [2.54, 2.56, 2.6, 2.66, 2.68, 3.14, 3.15], "Mo": [2.56, 2.57, 2.63, 2.64, 2.67]}, "by_charge": {"-3": {"is_settled": false, "nearest_atoms_Å": {"Mo": [1.88, 1.9, 3.15, 3.19], "Si": [2.19, 2.4, 2.45, 2.46, 3.07, 3.12, 3.14, 3.38]}, "guest_off_its_site_Å": 1.1, "largest_move_of_a_host_atom_Å": 0.2, "the_cell's_moment_μB": 0, "highest_filled_orbital": {"eV": -0.3, "percent_on_the_guest": 0}, "lowest_empty_orbital": {"eV": 0.78, "percent_on_the_guest": 0}}}}}, "structure": {"host": {"relaxed_in": "r²SCAN", "relaxed_by": "our DFT code", "cell": {"a": 4.584, "c": 6.577}, "sites": [["Mo", "3c", 0.5, 0, 0], ["Si", "6i", 0.1639, 0.3278, 0]], "starting_structure": "a calculated one from the Materials Project"}, "defect_in_r²SCAN": {"supercell_vectors_Å": [[0.0, -7.94, -6.577], [0.0, -7.94, 6.577], [-9.168, 0.0, -6.577]], "the_16_nearest_atoms_from_the_guest_by_charge_Å": {"-3, not settled": [["Mo", -0.94, -0.26, -1.58], ["Mo", 0.22, 1.74, 0.62], ["Si", -2.04, 0.35, 0.64], ["Si", 1.4, 1.09, -1.59], ["Si", 1.27, -1.59, -1.42], ["Si", 2.4, 0.33, 0.62], ["Si", -0.96, 2.38, -1.57], ["Si", -0.92, 1.03, 2.81], ["Si", -0.83, -1.56, 2.65], ["Mo", 1.37, -0.25, 2.88], ["Mo", -2.15, -2.28, 0.64], ["Si", -0.91, -2.89, -1.53], ["Si", 0.21, -3.39, 0.63], ["Mo", 2.57, -2.29, 0.62], ["Si", -2.07, 3.01, 0.62], ["Si", -3.19, 1.07, -1.55]]}}}, "notes": {"on all the methods": ["Charges from +1 to −3 were calculated, in a supercell of 72 atoms whose images lie 10.3 Å apart. There, at one mean-value k-point, away from Γ, VASP relaxed 37 defect structures with PBEsol, and then, with r²SCAN, the best at each charge that the defect held. A relaxation stops, often at its first step in the second functional, once it is predicted to gain under 4 meV more in the first or 8 meV in the second (16 after its first step), and that gain is counted. One that runs out of steps may have up to 50 meV left. The size correction (after Kumagai and Oba) uses a static permittivity of 47 to 55 by axis. That permittivity may not be converged. Of the structures in PBEsol, 12 began from random distortions, at a charge of −3. Where PBEsol left other forms near the best there, the lowest few were relaxed in r²SCAN too. That stage found no clearly lower state that is counted. Since the first supercell's size can decide between close structures, one more of them, at a charge of −3, was relaxed in r²SCAN in a larger one too. No clearly lower state came of that.", "Only the nearest neighbours are listed, so longer bonds may be left out.", "Every value leaves out spin–orbit coupling, which in r²SCAN hardly changes the host's gap.", "The host was relaxed with its symmetry kept. On a coarser k-mesh that both codes took, VASP's gap with the supercell's PAW files differs from our DFT code's in HSE06 by +0.002 eV (+0.4%), and in DD-RSH-CAM by −0.005 eV (−1.4%).", "DD-RSH-CAM's share of exact exchange comes from the electronic permittivity in r²SCAN, and wasn't made self-consistent. Fitted to the screening in the random-phase approximation on r²SCAN's bands, its inverse range is 1.50 Å⁻¹.", "The search can still miss a lower structure. In 91 settled defects of a random sample, twelve further random starting structures at each charge that they held lowered the least energy at some Fermi level by over 0.1 eV in 11, in r²SCAN's first supercell. The median of those falls was 0.4 eV (17% of the gap), and the largest 1.9 eV. Counting unstable charges too, 27 of 424 states fell by over 0.1 eV. This record's values include no such further random structures.", "To scale any error here, 0.1 eV is 19% of this crystal's gap in HSE06. The tests and other runs of ours that the methods' notes cite mostly used earlier builds of the programs."], "on r²SCAN": ["Aligned by the mean electrostatic potential, HSE06's valence-band top lies 0.21 eV below r²SCAN's, and its conduction-band bottom 0.16 eV above r²SCAN's, whose gap is 0.16 eV with the supercell's settings. Unless it is said below, a deep level stays put while those edges move, so its depth changes by that edge's shift.", "With r²SCAN, VASP also relaxed the states that are stable or nearly so in a larger supercell, of 162 atoms whose images lie 13.2 Å apart, and corrected them likewise. That changed their energies by +0.05 eV at −3. In that cell they and the perfect crystal were last relaxed with four k-points in place of one, which by itself changed their energies by up to 0.01 eV. The results include those changes, while the structures are the first cell's. Any other charge takes the change of the nearest one that was repeated. Counting from the valence-band top, the first cell alone gave (0/−1) shallow, under 0.01 eV from the valence-band top by a hydrogen-like model; (−1/−2) shallow, under 0.01 eV from the valence-band top by a hydrogen-like model; (−2/−3) shallow, about 0.022 eV from the valence-band top by a hydrogen-like model. Not all of that is settled.", "The level (−1/−2) is shallow: no deeper state of its hole was found by a search that began in PBEsol, and a hydrogen-like model with a calculated band mass of 0.49 free-electron masses binds it by under 0.01 eV. The level (−2/−3) is shallow: no deeper state of its hole was found by a search that began in PBEsol, and a hydrogen-like model with a calculated band mass of 0.49 free-electron masses binds it by roughly 0.022 eV.", "At a charge of −3, it has 2 Mo at 1.86 Å and 3 Si at 2.16 to 2.51 Å, where Si had 5 Si at 2.55 to 2.67 Å and 5 Mo at 2.57 to 2.67 Å (of which 3 Mo are now 3.20 to 3.50 Å away and 2 Si are now 3.19 to 3.46 Å away), and lies 1.2 Å off the site.", "By a count of its electrons it could be a donor, but no run at a positive charge gave a state that is counted. r²SCAN's valence band lies above HSE06's, and may cover a donor level. So any level near that band may be wrong, and a positive charge may be stable. The hole at a charge of 0 may then be deep, so that charge's energy and levels aren't settled. That charge may be the lowest in mid-gap, so the energy there isn't settled.", "These numbers aren't settled, and are only for information. The charges that came out stable are 0, −1, −2 and −3. With the Fermi level at the valence-band top, the formation energy came out at 1.52 eV at a charge of 0. Counted from the valence-band top, the runs put the level (0/−1) at 0.00 eV. In mid-gap the formation energy came out at 0.75 eV.", "H₂ is taken as no richer than at 1000 K and 1 bar, and all else is at 0 K. With the Fermi level less than 0.02 eV below the conduction-band bottom its energy is below zero, so it would form until it had pushed the Fermi level back.", "The chemical potentials rest on energies at 0 K in r²SCAN, by our DFT code, of the elements, the host and any competing phases, each relaxed within its symmetry and searched for lower magnetic states in small cells. Those phases were picked from lists of known and predicted crystals by earlier calculations and learned potentials' estimates, so one may have been missed. Unmeasured cells that seem to be only the host with a little of the guest weren't counted."], "on HSE06": ["Our DFT code then relaxed the perfect cell and two of the defect's structures in HSE06, on the same lattice. The perfect cell's atoms hardly moved. The valence-band top and the gap of 0.54 eV are HSE06's by our DFT code for the crystal's own cell, whose atoms were relaxed likewise, but on a k-mesh and with its symmetry kept. That hardly changed the gap.", "At each structure's end our DFT code searched for a lower electronic state, with the net spin free. The atoms were held in that search, so it can miss a state that is lower only once they have moved. For the states that count it found none more than 0.03 eV lower.", "With r²SCAN, VASP also relaxed the states that are stable or nearly so in a larger supercell, of 162 atoms whose images lie 13.2 Å apart, and corrected them likewise. That changed their energies by +0.05 eV at −3. In that cell they and the perfect crystal were last relaxed with four k-points in place of one, which by itself changed their energies by up to 0.01 eV. HSE06 wasn't run in that cell, and its energies at those charges are given the same changes. Any other charge takes the change of the nearest one that was repeated.", "As the Fermi level rises through the gap, the defect's charge seems to go from 0 to −1, then −2, then −3. (0/−1) isn't settled, and came out shallow: no deeper state of its hole was found, and a hydrogen-like model with a calculated band mass of 0.49 free-electron masses binds it by under 0.01 eV. (−1/−2) is shallow: no deeper state of its hole was found, and a hydrogen-like model with a calculated band mass of 0.49 free-electron masses binds it by under 0.01 eV. (−2/−3) is shallow: no deeper state of its hole was found, and a hydrogen-like model with a calculated band mass of 0.49 free-electron masses binds it by roughly 0.022 eV. No positive state was found to be stable in the gap.", "Counting from the valence-band top, the study from r²SCAN's energies, in the same gap, has (0/−1) shallow, under 0.01 eV from the valence-band top by a hydrogen-like model; (−1/−2) shallow, under 0.01 eV from the valence-band top by a hydrogen-like model; (−2/−3) shallow, about 0.022 eV from the valence-band top by a hydrogen-like model. Not all of that study's levels are settled.", "At a charge of −3, it has 2 Mo at 1.89 Å and 3 Si at 2.19 to 2.46 Å, where Si had 5 Si at 2.55 to 2.67 Å and 5 Mo at 2.57 to 2.67 Å (of which 3 Mo are now 3.16 to 3.45 Å away and 2 Si are now 3.14 to 3.41 Å away), and lies 1.1 Å off the site.", "In HSE06 some of the charge is in a band at a charge of −2, so that state is left out.", "The defect's own relaxation in HSE06 gained 0.01 eV at −3.", "These further numbers aren't settled. A state at a charge of −2 isn't counted, since some of the charge is in a band. If it is counted, then by HSE06's own states, at −2 and −3, (−2/−3) lies 0.05 eV inside the valence band. The energy of so spread a hole depends on the cell. At its one k-point, the perfect crystal's highest filled level lies 0.36 eV below the valence-band top, and the hole gains up to 0.14 eV by exchange with itself.", "The study in r²SCAN has this doubt. By a count of its electrons it could be a donor, but no run at a positive charge gave a state that is counted. r²SCAN's valence band lies above HSE06's, and may cover a donor level. So any level near that band may be wrong, and a positive charge may be stable.", "A shallow level's depth isn't the hybrid's own, since the model takes the mass and permittivity that the study in r²SCAN used."], "on DD-RSH-CAM": ["Our DFT code then relaxed the perfect cell and two of the defect's structures in DD-RSH-CAM, on the same lattice. The perfect cell's atoms hardly moved. The valence-band top and the gap of 0.36 eV are DD-RSH-CAM's by our DFT code for the crystal's own cell, whose atoms were relaxed likewise, but on a k-mesh and with its symmetry kept. That hardly changed the gap. DD-RSH-CAM's share of exact exchange falls from 100% at short range to 4% at long range, which is the inverse of the crystal's electronic permittivity, and is half way between at 0.3 Å. Where a band edge is made of d levels whose shell isn't full, DD-RSH-CAM's gap can be far too wide: by 1 to 3 eV in the monoxides from MnO to NiO (Liu et al., 2020, J. Phys.: Condens. Matter 32, 015502). In our tests it is 0.7 eV too wide in TiO₂, whose shell is empty, and in LiCoO₂, whose cobalt has no moment, it is 6.5 eV where HSE06 gives 4.2.", "At each structure's end our DFT code searched for a lower electronic state, with the net spin free. The atoms were held in that search, so it can miss a state that is lower only once they have moved. For the states that count it found none more than 0.03 eV lower.", "With r²SCAN, VASP also relaxed the states that are stable or nearly so in a larger supercell, of 162 atoms whose images lie 13.2 Å apart, and corrected them likewise. That changed their energies by +0.05 eV at −3. In that cell they and the perfect crystal were last relaxed with four k-points in place of one, which by itself changed their energies by up to 0.01 eV. DD-RSH-CAM wasn't run in that cell, and its energies at those charges are given the same changes. Any other charge takes the change of the nearest one that was repeated.", "As the Fermi level rises through the gap, the defect's charge seems to go from 0 to −1, then −2, then −3. (0/−1) isn't settled, and came out shallow: no deeper state of its hole was found, and a hydrogen-like model with a calculated band mass of 0.49 free-electron masses binds it by under 0.01 eV. (−1/−2) is shallow: no deeper state of its hole was found, and a hydrogen-like model with a calculated band mass of 0.49 free-electron masses binds it by under 0.01 eV. (−2/−3) is shallow: no deeper state of its hole was found, and a hydrogen-like model with a calculated band mass of 0.49 free-electron masses binds it by roughly 0.022 eV. No positive state was found to be stable in the gap.", "Counting from the valence-band top, the study from r²SCAN's energies, in HSE06's gap of 0.5 eV, has (0/−1) shallow, under 0.01 eV from the valence-band top by a hydrogen-like model; (−1/−2) shallow, under 0.01 eV from the valence-band top by a hydrogen-like model; (−2/−3) shallow, about 0.022 eV from the valence-band top by a hydrogen-like model. Not all of that study's levels are settled.", "At a charge of −3, it has 2 Mo at 1.89 Å and 3 Si at 2.19 to 2.46 Å, where Si had 5 Si at 2.55 to 2.67 Å and 5 Mo at 2.57 to 2.67 Å (of which 3 Mo are now 3.15 to 3.44 Å away and 2 Si are now 3.14 to 3.41 Å away), and lies 1.1 Å off the site.", "In DD-RSH-CAM some of the charge is in a band at a charge of −2, so that state is left out.", "The defect's own relaxation in DD-RSH-CAM gained 0.02 eV at −3.", "These further numbers aren't settled. A state at a charge of −2 isn't counted, since some of the charge is in a band. If it is counted, then by DD-RSH-CAM's own states, at −2 and −3, (−2/−3) lies 0.09 eV inside the valence band. The energy of so spread a hole depends on the cell. At its one k-point, the perfect crystal's highest filled level lies 0.36 eV below the valence-band top, and the hole gains up to 0.08 eV by exchange with itself.", "The study in r²SCAN has this doubt. By a count of its electrons it could be a donor, but no run at a positive charge gave a state that is counted. r²SCAN's valence band lies above HSE06's, and may cover a donor level. So any level near that band may be wrong, and a positive charge may be stable.", "A shallow level's depth isn't the hybrid's own, since the model takes the mass and permittivity that the study in r²SCAN used."]}, "run_times": ["HSE06 single point, with a search for lower states, in our DFT code (72 atoms): 370 s on 8 vCPUs (AMD EPYC).", "HSE06 relaxation, with a search for lower states, in our DFT code, 3 runs (72 atoms): 224 to 2,136 s each on 8 vCPUs (AMD EPYC, Intel Xeon).", "HSE06 band edges of the host in our DFT code, 2 runs (9 atoms): 20 to 34 s each on 16 vCPUs (Intel Xeon).", "HSE06 relaxation of the host's own cell in our DFT code (9 atoms): 14 s on 8 vCPUs (AMD EPYC).", "DD-RSH-CAM single point, with a search for lower states, in our DFT code (72 atoms): 1,313 s on 8 vCPUs (Intel Xeon).", "DD-RSH-CAM relaxation, with a search for lower states, in our DFT code, 3 runs (72 atoms): 292 to 2,296 s each on 8 vCPUs (AMD EPYC, Intel Xeon).", "DD-RSH-CAM band edges of the host in our DFT code, 2 runs (9 atoms): 29 to 42 s each on 16 vCPUs (Intel Xeon).", "DD-RSH-CAM relaxation of the host's own cell in our DFT code (9 atoms): 30 s on 8 vCPUs (Intel Xeon).", "HSE06 single point of a reference in our DFT code, 2 runs (2 atoms): 5 to 13 s each on 8 vCPUs (AMD EPYC).", "r²SCAN single point, with a search for lower states, in our DFT code, 2 runs (72 atoms): 59 to 61 s each on 8 vCPUs (Intel Xeon).", "r²SCAN single point of a reference in our DFT code, 2 runs (2 atoms): 3 to 4 s each on 8 vCPUs (AMD EPYC)."]}